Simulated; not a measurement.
{"formula": "LaNiIn3", "space_group": "Pnma", "property": "plasma frequency and Fermi velocity", "method": {"name": "r²SCAN", "program": "The DFT code and BoltzTraP2 26.3.1", "known_error": "In our tests on 28 metals, its plasma frequencies missed the measured ones by 13% in the median and were mostly too high, most of all in the magnets Fe and FeSn, at 1.7 and 2.6 times the measured."}, "notes": ["BoltzTraP2 interpolated the bands from 1440 irreducible k-points. The sums over the Fermi surface are at 300 K, without spin–orbit coupling. The plasma frequency is Drude's, unscreened. All electrons are taken to have one mean free path λ, which isn't calculated. Correlations that make electrons heavier are left out."], "structure": {"cell": {"a": 8.933, "b": 4.458, "c": 11.536}, "sites": [["La", "4c", 0.1881, 0.25, 0.0073], ["Ni", "4c", 0.0996, 0.25, 0.3544], ["In", "4c", 0.0581, 0.25, 0.5815], ["In", "4c", 0.3641, 0.25, 0.7169], ["In", "4c", 0.3791, 0.25, 0.2915]], "relaxed_in": "r²SCAN", "starting_structure": "a calculated one from the Alexandria database"}, "values": {"plasma_frequency_eV": 3.25, "rms_fermi_velocity_1e5_m_per_s": 4.62, "resistivity_times_mean_free_path_1e-16_ohm_m2": 22.5, "lowest_plasma_frequency_eV": 2.02, "highest_plasma_frequency_eV": 4.54, "resistivity_times_mean_free_path_along_best_axis_1e-16_ohm_m2": 11.6, "resistivity_times_mean_free_path_along_worst_axis_1e-16_ohm_m2": 54.0}, "ground_state": {"method": "r²SCAN", "program": "dft", "energy_above_hull_meV_per_atom": 10, "magnetic_order": "none"}, "notes_on_the_results": {"notes": ["The plasma frequency is 4.54 eV along b, 2.65 along a and 2.02 along c, with a root mean square of 3.25. On their own k-mesh, these sums have 0.44 states per eV and atom at the Fermi level.", "The resistivity times λ is 11.6 × 10⁻¹⁶ Ω m² along b, 34.9 along a and 54.0 along c, with a harmonic mean of 22.5."]}, "run_times": {"this_property": ["r²SCAN single point with band energies, 10 runs (20 atoms, 120 k-points): from 13 s (bands at 40 k-points) to 2.8 min (bands at 550 k-points) on 16 vCPUs, summing to 12 min.", "BoltzTraP2, band interpolation and Boltzmann transport, 5 runs (20 atoms, 12 bands): from 4 s (40 irreducible k-points) to 15 s (1,440 irreducible k-points) on 4 vCPUs (AMD EPYC), summing to 32 s.", "Together these used 3.3 vCPU-hours."]}}